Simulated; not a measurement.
{"formula": "SrIn2S4", "space_group": "Fddd", "property": "point defect", "of": {"defect": "Sr on In's site", "site": ["In", "32h", 0.0911, 0, 0.9464]}, "method": {"name": "HSE06 supercell at one k-point, with the atoms held where r²SCAN+rVV10 left them after a search in PBEsol, and corrected for its size", "program": "VASP 6.6.1, with our DFT code for the band gap and the permittivities, and pydefect 0.10.1 for the correction", "known_error": "This sort of defect wasn't checked systematically, but donors' levels deeper than 0.1 eV were 0.3 eV from measured ones on average, and anion vacancies' 0.5 eV; it binds localised holes less deeply than our study in r²SCAN, by up to 2 eV in the widest gaps."}, "notes": ["Charges from +3 to −1 were calculated, in a supercell of 56 atoms whose images lie 12.3 Å apart. There, at one mean-value k-point, away from Γ, VASP relaxed 16 defect structures with PBEsol, and then, with r²SCAN+rVV10, the best at each charge that the defect held. A relaxation stops, often at its first step in the second functional, once it is predicted to gain under 4 meV more in the first or 8 meV in the second, and that gain is counted. One that runs out of steps may have up to 50 meV left. The size correction (after Kumagai and Oba) uses a static permittivity of 8.1 to 10.9 by axis. Of two sites it is on the one that is lowest at a charge of −1, by 0.17 eV in PBEsol. Its other charges were started only there, and on another site its levels may differ.", "VASP then ran HSE06 on six of the defect's structures and on the perfect cell, with the atoms held. Those are the states that were stable in r²SCAN or might become so, and the hybrid hasn't tested any other charge. The valence-band top is the perfect cell's highest level, moved by r²SCAN's step from its k-point to the true top, and the gap of 3.2 eV is HSE06's by our DFT code.", "This Sr has no valence electron left to give once the defect's charge is −1, so at +1 and +3 the further holes are on the host's atoms. Only the nearest neighbours are listed, so longer bonds may be left out.", "The remaining notes are on the crystal's structure and ground state.", "The gap in r²SCAN+rVV10 is typically 20 to 30% too narrow, by our tests."], "caution": "Some of these results are doubtful; see the notes after them.", "values": {"host_band_gap_eV": 3.22, "stable_charges": [3, 2, 1, -1], "further_charges_may_be_stable": true, "transition_levels": [{"charges": "+3/+2", "above_valence_band_eV": 0.38, "below_conduction_band_eV": 2.83}, {"charges": "+2/+1", "above_valence_band_eV": 0.53, "below_conduction_band_eV": 2.69}, {"charges": "+1/-1", "above_valence_band_eV": 0.89, "below_conduction_band_eV": 2.33}]}, "structure": {"origin_choice": 2, "cell": {"a": 13.066, "b": 20.901, "c": 21.098}, "sites": [["Sr", "8a", 0.125, 0.125, 0.125], ["Sr", "8b", 0.125, 0.125, 0.625], ["Sr", "16f", 0.125, 0.3717, 0.125], ["In", "32h", 0.0911, 0, 0.9464], ["In", "32h", 0.1242, 0.2507, 0.488], ["S", "32h", -0.0011, 0.0895, 0.9997], ["S", "32h", 0.006, 0.0016, 0.1565], ["S", "32h", 0.0014, 0.0888, 0.5], ["S", "32h", 0.0182, -0.0014, 0.6628]], "relaxed_in": "r²SCAN+rVV10", "starting_structure": "a measured one from the Crystallography Open Database"}, "ground_state": {"method": "r²SCAN+rVV10", "program": "our DFT code", "energy_above_hull_meV_per_atom": 0, "magnetic_order": "none"}, "notes_on_the_results": {"notes": ["As the Fermi level rises through the gap, the defect's charge goes from +3 to +2, then +1, then −1. (+3/+2) lies 0.38 eV above the valence-band top and 2.83 eV below the conduction-band bottom. (+2/+1) lies 0.53 eV above the valence-band top and 2.69 eV below the conduction-band bottom. (+1/−1) lies 0.89 eV above the valence-band top and 2.33 eV below the conduction-band bottom. It takes more than one electron at once, but there the charge 0 lies 0.06 eV higher, so near that a negative U isn't shown.", "Counting from the valence-band top, the study from r²SCAN+rVV10's energies, in the same gap, has (+3/+2) at 0.24 eV; (+2/+1) at 0.48 eV; (+1/0) unsettled at 0.73 eV; (0/−1) at 1.02 eV. That study's energy at a charge of 0 isn't plain r²SCAN's, whose self-interaction tends to spread a carrier. The trapped hole's energy is taken from its orbital, as calculated in the same structure without that carrier. Not all of that study's levels are settled.", "At a charge of −1, it has 5 S at 2.73 to 3.17 Å and 1 In at 3.30 Å, where In had 4 S at 2.42 to 2.51 Å and 1 In at 3.28 Å, and lies 0.4 Å off the site. At a charge of +1, it has 5 S at 2.84 to 3.11 Å and 1 In at 3.45 Å, where In had 4 S at 2.42 to 2.51 Å and 1 In at 3.28 Å, and lies 0.6 Å off the site, and one S atom has moved 0.9 Å away from the defect's site, and two S have formed a bond of 2.14 Å. At a charge of +2, with one unpaired electron and 72% of the atoms' spin on two S, it has 6 S at 2.84 to 3.34 Å, where In had 4 S at 2.42 to 2.51 Å, and lies 0.7 Å off the site, and 2 S atoms have moved 0.8 Å off their sites, and two S have formed a bond of 2.09 Å. At a charge of +3, it has 6 S at 2.87 to 3.30 Å, where In had 4 S at 2.42 to 2.51 Å, and lies 0.7 Å off the site, and 2 S atoms have moved 0.9 to 1.0 Å off their sites, and two S have formed a bond of 2.08 Å.", "At a charge of +1, HSE06 leaves a force of 0.9 eV/Å, net of any in the perfect cell, on an atom, so that state might gain up to some tenths of an eV by relaxing. With self-interaction taken out, the study in r²SCAN traps a hole 1.02 eV from the valence-band top, at a charge of 0. Methods can differ by half an eV or more on such a carrier, even on one structure.", "The charge +2 is stable by only 0.08 eV, which is within this method's error, so it may not be stable at all. HSE06 often makes so wide a gap too narrow, by a few tenths of an eV or, in the widest, by over 2 eV, so levels may lie further from one edge or both than is given, and one just inside the true gap may be missed."]}, "run_times": {"this_property": ["Our DFT code, r²SCAN single point, 2 runs (56 atoms): 15 s (2×2×2 k-mesh) and 24 s (3×3×3 k-mesh) on 16 vCPUs (AMD EPYC).", "Our DFT code, r²SCAN single point with band energies, 2 runs (56 atoms, 2×2×2 k-mesh): 33 s (bands at 11 k-points) and 68 s (bands at 36 k-points) on 16 vCPUs (AMD EPYC).", "Our DFT code, HSE06 single point with band energies (56 atoms, 4 k-points, bands at 2 k-points): 4.2 min on 32 vCPUs (AMD EPYC).", "Our DFT code, r²SCAN single point with band energies (56 atoms, 3×3×3 k-mesh, bands at 4 k-points): 26 s on 16 vCPUs (AMD EPYC).", "Our DFT code, r²SCAN DFPT Γ-point phonons, permittivity and Born charges with their ground state (56 atoms, 16 k-points, further k-points of its own for the field's response): 10 min on 16 vCPUs (AMD EPYC).", "pydefect, finite-size charge corrections, 29 runs: 2 to 6 s each on 4 vCPUs, summing to 76 s.", "Its runs, timed or not, include those on the perfect crystal, and the semilocal search for the defect's structures."]}}